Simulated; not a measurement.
{"formula": "YAlO3", "space_group": "Pnma", "property": "the elastic constants, and the bulk, shear and Young's moduli", "method": {"name": "small strains, starting from the crystal as relaxed in MS2", "program": "VASP 6.6.1", "run_in": "MS2", "as_run": ["VASP strained the relaxed crystal, in MS2."], "in_general": "The cell is strained slightly along each independent direction, its atoms are relaxed, and the elastic constants are read from the stresses, in the ground state's own method and magnetic order. The moduli are Hill's means for a dense polycrystal at 0 K. They say how a perfect crystal gives at first, and nothing of when it yields or breaks. Our DFT code, VASP or ABINIT gives the forces and stresses, and our own scripts fit the constants to them. Outside our DFT code they also relax the atoms, and they correct VASP's stress for its cutoff."}, "notes": ["VASP strained the relaxed crystal, in MS2."], "structure": {"cell": {"a": 5.314, "b": 7.373, "c": 5.174}, "sites": [["Y", "4c", 0.0518, 0.25, 0.488], ["Al", "4a", 0, 0, 0], ["O", "4c", 0.4788, 0.25, 0.5839], ["O", "8d", 0.2068, 0.5442, 0.7066]], "relaxed_in": "MS2", "starting_structure": "a calculated one from the Materials Project"}, "values": {"bulk_modulus_in_GPa": 207, "shear_modulus_in_GPa": 123, "Young's_modulus_in_GPa": 308}, "notes_on_the_results": {"notes": ["Elastic constants in GPa (atoms relaxed under strains of about 1%, x along a and y in the plane of a and b): C₁₁ = 310, C₁₂ = 135, C₁₃ = 130, C₂₂ = 354, C₂₃ = 146, C₃₃ = 382, C₄₄ = 144, C₅₅ = 106, C₆₆ = 166.", "A polycrystal, by Hill's mean: bulk modulus 207 GPa, shear modulus 123 GPa, Young's modulus 308 GPa, Poisson's ratio 0.25."]}, "run_times": {"this_calculation": ["The learned potential PET-OMat, finite-difference Hessian to precondition DFT's relaxation, 7 runs (20 atoms): 11 to 14 s each on 4 vCPUs (AMD EPYC), summing to 82 s.", "VASP, MS2 relaxation in a fixed cell for the elastic constants, 7 runs (20 atoms, 96 k-points): from 2.0 min (1 step) to 5.5 min (3 steps) on 16 vCPUs (AMD EPYC), summing to 31 min.", "Together these used 8.3 vCPU-hours."]}}